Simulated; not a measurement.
{"formula": "Mg3N2", "space_group": "Ia-3", "property": "surface energy and band edges", "of": {"face": "(2 1 1)", "terminations": ["N (out of MgN), with half a plane of Mg2N2 at 0.13 Å, Mg (out of MgN) at 0.24 Å, 2 Mg (out of 3 Mg) at 0.90 Å and MgN at 1.02 Å beneath it as cut", "Mg (out of 3 Mg), with N (out of MgN) at 0.64 Å, half a plane of Mg2N2 at 0.77 Å, Mg (out of MgN) at 0.88 Å and 3 Mg at 1.54 Å beneath it as cut"]}, "method": {"name": "r²SCAN on a slab", "program": "dft"}, "notes": ["The cut isn't flat, but goes round some atoms.", "The cut breaks 18.2 Mg–N (2.08 to 2.17 Å) bonds per nm², for the two new faces together.", "The slab's two sides differ, so its energy and stress are their means, and any pair of numbers is in the order of the terminations.", "The slab is bare and stoichiometric. A learned potential (PET-OMat) chose its cut.", "The remaining notes are on the crystal's structure and ground state.", "The gap in r²SCAN is typically 20 to 30% too narrow, by our tests."], "caution": "Some of these results are doubtful; see the notes after them.", "structure": {"cell": {"a": 9.932}, "sites": [["Mg", "48e", 0.0978, 0.139, 0.6323], ["N", "8a", 0, 0, 0], ["N", "24d", 0.2808, 0, 0.25]], "relaxed_in": "r²SCAN", "starting_structure": "a calculated one from the Materials Project", "slab": {"atoms": 200, "thickness_A": 20.3, "surface_cell": {"a": 8.6, "b": 14.05, "gamma": 90.0}}}, "values": {"mean_surface_energy_J_per_m2": null, "ionisation_energy_eV": null, "electron_affinity_eV": null}, "ground_state": {"method": "r²SCAN", "program": "dft", "energy_above_hull_meV_per_atom": 0, "magnetic_order": "none"}, "notes_on_the_results": {"notes": ["As cut, the slab has an electric field inside, from a polar cut or from charge that passes between its sides, and it wasn't relaxed. Another termination of this face needn't have one. Such a field tilts a slab's levels, and makes its energy depend on its thickness. So its figures are unreliable, and none is given as a value."], "on_the_method": {"known_error": "None applies, since it gives no value."}}, "run_times": {"this_property": ["The learned potential PET-OMat, first guess at the structure, which DFT may not use (40 atoms): 13 s on 4 vCPUs (AMD EPYC).", "The learned potential PET-OMat, screening and relaxations of candidate slabs, 6 runs: from 9 s (at most 128 atoms) to 9.5 min (at most 200 atoms, 6 faces) on 16 vCPUs (AMD EPYC), summing to 19 min.", "r²SCAN relaxation in a fixed cell, 6 runs (cell with vacuum): from 27 s (80 atoms, 4 k-points, 4 steps) to 2.7 min (320 atoms, 2 k-points, 4 steps) on 16 vCPUs (AMD EPYC), summing to 8.0 min.", "r²SCAN single point, 15 runs: from 15 s (80 atoms, 4 k-points, cell with vacuum) to 9.6 min (200 atoms, 28 k-points, cell with vacuum) on 16 vCPUs, summing to 25 min.", "r²SCAN single point, 2 runs (40 atoms, 36 k-points): 32 to 33 s each on 4 vCPUs (Intel Xeon).", "r²SCAN single point with band energies, 3 runs (cell with vacuum): from 2.5 min (240 atoms, 4 k-points, bands at 6 k-points) to 6.5 min (320 atoms, 3 k-points, bands at 9 k-points) on 16 vCPUs (AMD EPYC), summing to 12 min.", "r²SCAN single point with band energies (40 atoms, 3×3×3 k-mesh, bands at 1 k-point): 5 s on 4 vCPUs (AMD EPYC).", "HSE06 single point with band energies (40 atoms, 3×3×3 k-mesh, bands at 1 k-point): 41 s on 16 vCPUs (AMD EPYC).", "HSE06 single point, 2 runs (cell with vacuum): 9.4 min (160 atoms, 1 k-point) and 27 min (80 atoms, 4 k-points) on 16 vCPUs (AMD EPYC).", "HSE06 single point, out of memory (200 atoms, 2 k-points, cell with vacuum): 68 s on 16 vCPUs (AMD EPYC).", "Together these used 27 vCPU-hours.", "These runs were for 4 cuts of its faces together."]}}